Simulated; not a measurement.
{"formula": "Rb3MnF7", "space_group": "P4/mbm", "property": "electronic permittivity and Born charges", "method": {"name": "HSE06 perturbation theory, with the ions held, on the structure from r²SCAN+U (U = 1.7 eV on Mn), in its magnetic order", "program": "dft", "known_error": "In our tests of HSE06 on 15 magnetic insulators, beside four in which it gave no value or didn't finish, the electronic permittivity was typically 6% from the measured one, and no crystal's mean error was much over 10%, except in two compounds of Eu, whose values were 20 and 51% too high."}, "notes": ["The indices and the reflectance, at normal incidence, hold well below the gap and above the vibrations, and the polarisability is by Clausius and Mossotti's relation. A single permittivity is a mean over directions, and the single index and the reflectance follow from the mean electronic permittivity. The principal indices are listed lowest first, and the birefringence is their spread.", "Tensors have x along a and y in the plane of a and b, and a Born tensor is that of the atom at its site's listed position, with a row for each direction of the field. An element's sites are numbered in the structure's order.", "The structure's stability wasn't tested in HSE06.", "The remaining notes are on the crystal's structure and ground state.", "In our tests on five chlorides and bromides, the gap in r²SCAN with a U was up to 1.5 eV too narrow. We have tested no fluoride, whose gap may be several eV too narrow.", "r²SCAN+U can choose the wrong magnetic order, or give one to a crystal that really has none."], "caution": "The crystal's structure or ground state is in some doubt; see the notes after the results.", "structure": {"cell": {"a": 7.989, "c": 5.881}, "sites": [["Rb", "2a", 0, 0, 0], ["Rb", "4h", 0.1897, 0.6897, 0.5], ["Mn", "2d", 0, 0.5, 0], ["F", "2b", 0, 0, 0.5], ["F", "4g", 0.1601, 0.6601, 0], ["F", "8k", 0.3881, 0.8881, 0.2207]], "relaxed_in": "r²SCAN+U (U = 1.7 eV on Mn)", "starting_structure": "a measured one from the Crystallography Open Database"}, "values": {"electronic_permittivity": 2.21, "refractive_index": 1.49, "principal_refractive_indices": [1.48, 1.48, 1.495], "birefringence": 0.014, "reflectance_below_the_gap": 0.038, "electronic_polarisability_Å3_per_formula_unit": 12.8, "electronic_permittivity_tensor": [[2.19, 0, 0], [0, 2.19, 0], [0, 0, 2.23]], "born_charges_e": [{"site": "Rb1", "mean": 1.24, "tensor": [[1.27, 0.04, 0], [-0.04, 1.27, 0], [0, 0, 1.19]]}, {"site": "Rb2", "mean": 1.27, "tensor": [[1.23, 0.08, 0], [0.08, 1.23, 0], [0, 0, 1.36]]}, {"site": "Mn", "mean": 3.53, "tensor": [[3.46, 0.05, 0], [0.05, 3.46, 0], [0, 0, 3.68]]}, {"site": "F1", "mean": -1.21, "tensor": [[-1.21, 0.03, 0], [-0.03, -1.21, 0], [0, 0, -1.22]]}, {"site": "F2", "mean": -0.99, "tensor": [[-1.16, -0.54, 0], [-0.54, -1.16, 0], [0, 0, -0.65]]}, {"site": "F3", "mean": -1.03, "tensor": [[-0.91, -0.3, 0.42], [-0.3, -0.91, 0.42], [0.44, 0.44, -1.27]]}]}, "ground_state": {"method": "r²SCAN+U", "program": "dft", "energy_above_hull_meV_per_atom": 0, "magnetic_order": "ferromagnetic", "kind_of_order_is_decided_in_this_method": false}, "notes_on_the_results": {"notes": ["The remaining notes are on the crystal's structure and ground state.", "The magnetic order is undecided, since the lowest states are too close to rank with confidence."]}, "run_times": {"this_property": ["HSE06 single point (22 atoms, 3×3×3 k-mesh, spin-polarised): 27 s on 16 vCPUs (AMD EPYC).", "HSE06 DFPT permittivity and Born charges with their ground state (22 atoms, 3×3×3 k-mesh, further k-points of its own for the field's response, spin-polarised): 3.5 min on 32 vCPUs (AMD EPYC).", "Together these used 2.0 vCPU-hours."]}}